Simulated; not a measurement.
{"property": "adsorption energy beyond DFT", "adsorbate": "SiMe3(NMe2)", "adsorbate_name": "(dimethylamino)trimethylsilane", "adsorbate_formula": "C5H15NSi", "surface": "bare monoclinic HfO₂(001)", "series": ["Adsorption of trimethylsilyl compounds, Me3SiX, on bare monoclinic HfO₂(001), changing the group X", "Adsorption of SiMe3(NMe2) on bare HfO₂, changing its form and face", "Adsorption of SiMe3(NMe2) on monoclinic HfO₂(001), changing how the surface is ended"], "definition": "The energy of the slab with one adsorbate, less those of the relaxed clean slab and the free adsorbate, so that a negative one means binding. It has no zero-point, thermal or spin–orbit term.", "slab": "The slab was cut from the bulk crystal, with 4 trilayers, of which the lowest is held. Its back is bare and relaxed. Its cell has 64 O and 32 Hf, and one adsorbate on one side, which is 0.95 per nm².", "structures": "A value beyond DFT is from single points on r²SCAN+rVV10's lattice and structures, and not at its own minimum. The structure with the adsorbate is the lowest found in which it stays whole, from poses that learned potentials proposed. Its N is bonded to 1 Hf of the surface. Within the slab 1 Hf–O bond opened and 1 Hf–O bond formed.", "methods": {"RPA": "Exact exchange and the RPA's correlation on PBEsol's orbitals, with PAW, cutoffs of 570 eV for the orbitals and 200 eV for the response, and the DFT code's own corrections for that cutoff and for the mesh. It takes the whole slab, without spin, in a cell 26 Å high, with the Γ point, and the free adsorbate in a box. rSE adds renormalised single excitations.", "the functionals": "Plane-wave PAW DFT, with a dipole correction and Gaussian smearing of 0.01 eV, extrapolated to none. r²SCAN+rVV10 relaxed the slabs at a cutoff of 570 eV with the Γ point. rev-vdW-DF2, RPBE-D3, HSE06-D3 and ωB97M-V are self-consistent single points on those structures, at 510 eV (570 for ωB97M-V). D3 is the dftd3 library's, with zero damping for RPBE and Becke–Johnson damping for HSE06. The free adsorbate is in a box, at Γ, relaxed from a conformer that the learned potential OrbMol chose. The DFT code's cutoffs are the middle of a smooth edge, and its single points have its search for lower electronic states. The slab's runs have no spin, and that with the adsorbate was tested for a magnetic state."}, "known_errors": {"beyond DFT": "This sort of face and adsorbate is unchecked against measurements. Against 13 measured energies of small molecules on bare TiO₂, RPA+rSE erred by 0.23 eV (29%) on average, nearly all by binding too strongly, which missed our marks; RPA erred by 0.06 eV (8%) on average, which met our marks; r²SCAN+rVV10 erred by 0.14 eV (18%) in the same cases. rSE can overshoot in bonds to a metal with an empty d shell. In 76 adsorptions on covalent faces, mostly weak ones (with a median of 0.4 eV), correcting a cluster to CCSD(T) moved RPA+rSE by 0.03 eV (6%) on average, and the RPA alone lay 0.09 eV (17%) from the result. In tests of convergence alone, a finer mesh or a higher response cutoff moved the RPA by 0.01 eV (1%) on average.", "the functionals": "Against 25 measured energies of small molecules on bare MgO, TiO₂ and ZnO, r²SCAN+rVV10 passed our check. It missed them by 0.12 eV on average (20% of their mean), always binding too strongly, and changes between like cases by 0.08 eV (23%). The other methods' errors in the energies were 9% in rev-vdW-DF2, 17% in RPBE-D3, 24% in HSE06-D3 and 19% in ωB97M-V. None of those adsorbates had Si, so this case counts as unchecked. In 76 adsorptions of molecules on silicon and, less often, its oxide and nitride, mostly weak ones, the mean differences from our values corrected to CCSD(T) were 8% (0.05 eV) for r²SCAN+rVV10, 10% for rev-vdW-DF2, 12% for ωB97M-V, 15% for RPBE-D3 and 17% for HSE06-D3. In 70 random cases, two searches that were at least as thorough as this one differed by over 0.05 eV in five (by up to 1.2 eV, or about 50%), and in a sixth only one of them found a minimum with the molecule whole. So a lower structure is missed in a few per cent or more. In 25 cases, 1.3 to 2 times the area moved the energy by 0.02 eV on average (1%), and 0.19 at most. In 27 cases on nine crystalline faces, a slab half as thick again moved it by 0.01 eV on average (1%) and 0.08 at most, but on rutile TiO₂(110) the thickness moved it by up to 0.3 eV (12%)."}, "notes": ["The energies here count from a higher, metastable form."], "adsorption_energy_eV": {"RPA+rSE": -1.88, "RPA": -1.7, "r²SCAN+rVV10": -1.88, "rev-vdW-DF2": -1.47, "RPBE-D3": -1.46, "HSE06-D3": -2.02, "ωB97M-V": -1.93}, "agreement": "All the methods agree on the sign.", "parts_of_RPA+rSE_eV": {"without_correlation": 0.22, "RPA_correlation": -1.92, "single_excitations": -0.18}, "structure": {"about": "In Å, from the slab's nearest atom, with z along the outward normal.", "cell_ang": [[10.179, 0.0, 0.0], [0.0, 10.368, 0.0], [0.0, 0.0, 31.0]], "adsorbate": ["Si -3.16 1.86 2.85", "C -1.86 2.98 2.17", "H -1.03 2.45 1.70", "H -2.27 3.71 1.46", "H -1.43 3.57 2.99", "C -4.70 2.78 3.34", "H -4.40 3.59 4.01", "H -5.41 2.15 3.89", "H -5.21 3.22 2.48", "C -2.50 0.93 4.33", "H -3.17 0.14 4.68", "H -2.40 1.65 5.15", "H -1.52 0.50 4.15", "C -2.53 -0.47 1.59", "N -3.55 0.62 1.55", "C -4.86 0.01 1.93", "H -2.72 -1.16 0.76", "H -2.61 -1.04 2.52", "H -1.53 -0.06 1.49", "H -5.69 0.68 1.68", "H -4.89 -0.21 3.01", "H -4.98 -0.95 1.43"], "nearest_atoms_of_the_slab": ["O 0.00 0.00 0.00", "O -4.68 -2.72 0.07", "O 0.53 2.79 0.07", "O -1.92 5.23 -0.21", "O -4.86 2.79 0.17", "Hf -3.71 1.50 -0.66", "O -6.99 0.00 -0.29", "O -2.09 -2.47 -1.40", "Hf -5.78 -1.36 -1.05", "Hf -0.72 3.84 -1.02", "O -4.14 -0.21 -1.67", "O -2.23 2.53 -1.40", "Hf -0.25 -1.55 -1.14", "Hf -3.39 -3.88 -0.86", "O -6.96 5.20 -0.09", "Hf -5.93 3.89 -1.11", "Hf 1.48 1.16 -0.75", "O -1.37 -0.51 -2.78", "O 0.62 -2.94 0.04"]}, "run_times": ["the RPA on PBEsol's orbitals, in the DFT code (118 atoms): 77 s on one H100.", "the RPA on PBEsol's orbitals, in the DFT code (96 atoms): 57 s on one H200.", "the RPA on PBEsol's orbitals, for the free adsorbate, in the DFT code (22 atoms): 42 s on one H200."]}